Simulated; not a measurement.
{"formula": "Ga4Sb3As", "space_group": "P-43m", "property": "point defect", "of": {"defect": "Ga vacancy"}, "method": {"name": "HSE06 supercell at one k-point, with the atoms held where r²SCAN+rVV10 left them after a search in PBEsol, and corrected for its size", "program": "VASP 6.6.1, with our DFT code for the band gap and the permittivities, our DFT code for the search for higher spins, and pydefect 0.10.1 for the correction", "known_error": "This sort of defect wasn't checked systematically, but donors' levels deeper than 0.1 eV were 0.3 eV from measured ones on average, and anion vacancies' 0.5 eV."}, "notes": ["Charges from +1 to −3 were calculated, in a supercell of 48 atoms whose images lie 10.4 Å apart. There, at one mean-value k-point, away from Γ, VASP relaxed 22 defect structures with PBEsol, and then, with r²SCAN+rVV10, the best at each charge that the defect held. A relaxation stops, often at its first step in the second functional, once it is predicted to gain under 4 meV more in the first or 8 meV in the second, and that gain is counted. One that runs out of steps may have up to 50 meV left. The size correction (after Kumagai and Oba) uses a static permittivity of 14.5, from our DFT code's perturbation theory with r²SCAN. That functional gives this crystal a direct gap of only 0.37 eV, so the permittivity is a rough one, from a coarse k-mesh that avoids the points of high symmetry.", "The remaining notes are on the crystal's structure and ground state.", "With spin–orbit coupling a gap in r²SCAN+rVV10 is usually too narrow, so it needn't be nearer the real one than the gap without."], "caution": "Some of these results are doubtful; see the notes after them.", "structure": {"cell": {"a": 5.993}, "sites": [["Ga", "4e", 0.241, 0.241, 0.241], ["Sb", "3c", 0, 0.5, 0.5], ["As", "1a", 0, 0, 0]], "relaxed_in": "r²SCAN+rVV10", "starting_structure": "an ordered model of a disordered alloy, made by putting other elements into a structure from the Materials Project or the Crystallography Open Database and relaxing it with the learned potential PET-OMat"}, "values": {"host_band_gap_eV": 0.47, "stable_charges": [1, -1, -2], "further_charges_may_be_stable": true, "transition_levels": [{"charges": "+1/-1", "above_valence_band_eV": 0.16, "below_conduction_band_eV": 0.31}, {"charges": "-1/-2", "above_valence_band_eV": 0.29, "below_conduction_band_eV": 0.17}]}, "ground_state": {"method": "r²SCAN+rVV10", "program": "our DFT code", "energy_above_hull_meV_per_atom": 24, "magnetic_order": "none"}, "notes_on_the_results": {"notes": ["VASP then ran HSE06 on five of the defect's structures and on the perfect cell, with the atoms held. Those are the states that were stable in r²SCAN or might become so, and the hybrid hasn't tested any other charge. The valence-band top is the perfect cell's highest level, moved by r²SCAN's step from its k-point to the true top, and the gap of 0.5 eV is HSE06's by our DFT code. Spin–orbit coupling is left out, and may narrow that gap by up to a few tenths of an eV.", "As the Fermi level rises through the gap, the defect's charge goes from +1 to −1, then −2. (+1/−1) lies 0.16 eV above the valence-band top and 0.31 eV below the conduction-band bottom. It takes more than one electron at once (negative U), and there the charge 0 lies 0.14 eV higher by a hydrogen-like estimate. (−1/−2) lies 0.29 eV above the valence-band top and 0.17 eV below the conduction-band bottom.", "Counting from the valence-band top, the study from r²SCAN+rVV10's energies, in the same gap, has (0/−1) shallow, about 0.021 eV from the valence-band top by a hydrogen-like model; (−1/−2) at 0.21 eV. Not all of that study's levels are settled.", "At a charge of −2, with one unpaired electron and 51% of the atoms' spin on two Sb, its nearest As (at first 2.50 Å away) moves about 0.15 Å inwards, and its 3 nearest Sb (at first 2.63 Å away) move about 0.3 Å inwards. At a charge of −1, its nearest As (at first 2.50 Å away) moves about 0.1 Å inwards, and its 3 nearest Sb (at first 2.63 Å away) move by 0.3 to 0.5 Å inwards. At a charge of +1, one Sb atom nearby moves 2.2 Å, into the empty site, and then has 1 As at 2.70 Å and 2 Sb at 2.87 Å.", "Where a closed shell's last filled and first empty orbitals lay close in energy and were at least partly localised, our DFT code relaxed it in r²SCAN+rVV10 both without spin and as a triplet. For the charge of −1, where they lay 0.39 eV apart, the triplet was then relaxed in VASP too, and there it lies 0.03 eV higher than the closed shell. So the spin at −1 is unsure in r²SCAN+rVV10. Our DFT code then ran HSE06 on both spins, each held at its own structure in r²SCAN+rVV10. In HSE06 the triplet at −1 is 0.01 eV higher than the closed shell. That is too near for HSE06 to settle the spin. No state with opposed spins and no net moment was sought.", "At a charge of −1 or above, the vacancy's holes can bond the anions around it in many ways. So further starting structures brought those anions together, or moved one towards the empty site. The most promising new structures, if any, were also relaxed in r²SCAN+rVV10, and count where it finds them clearly lower. A still lower one isn't ruled out. That near the conduction-band bottom, and at so high a charge, (−1/−2) may not lie in the gap at all, given the error of the correction for the cell's size.", "At a charge of +1 it has in effect become Sb on Ga's site beside a vacancy of Sb. No barrier to that change was calculated, so a plain vacancy may persist, with other levels. Only the nearest neighbours are listed, so longer bonds may be left out.", "The closed shell at a charge of −3 didn't come out stable, but may be, since in r²SCAN the size correction and the valence-band top's move to HSE06's come to over two thirds of its level's height.", "A charge of 0 came out stable in r²SCAN, and here its energy is only an estimate, so the level that skips it may be false.", "The remaining notes are on the crystal's structure and ground state.", "In r²SCAN+rVV10, a gap as narrow as this crystal's is often half the real one, or less."]}, "run_times": {"this_property": ["Our DFT code, r²SCAN single point, 2 runs (8 atoms): 6 s (54 k-points) and 9 s (256 k-points) on 4 vCPUs (AMD EPYC).", "Our DFT code, r²SCAN single point with band energies, 4 runs (8 atoms): from 7 s (108 k-points, bands at 3 k-points) to 15 s (108 k-points, bands at 51 k-points) on 4 vCPUs (AMD EPYC), summing to 39 s.", "Our DFT code, HSE06 single point with band energies, 2 runs (8 atoms, 5×5×5 k-mesh): 58 s (bands at 3 k-points) and 59 s (bands at 1 k-point) on 16 vCPUs (AMD EPYC).", "Our DFT code, r²SCAN DFPT permittivity and Born charges with their ground state (8 atoms, 54 k-points): 1.9 min on 4 vCPUs (AMD EPYC).", "Our DFT code, r²SCAN DFPT Γ-point phonons with their ground state (8 atoms, 54 k-points): 10 min on 4 vCPUs (AMD EPYC).", "pydefect, finite-size charge corrections, 33 runs: 2 to 3 s each on 4 vCPUs, summing to 69 s.", "Our DFT code, r²SCAN+rVV10 relaxation of a supercell's atoms, to compare its spins, 2 runs (47 atoms, 1 k-point): 60 s (3 steps) and 7.0 min (spin-polarised, 4 steps) on 4 vCPUs (Intel Xeon).", "Our DFT code, HSE06 single point of a supercell, to compare its spins, 2 runs (47 atoms, 1 k-point): 56 s and 2.1 min (spin-polarised) on 4 vCPUs (Intel Xeon).", "Its runs, timed or not, include those on the perfect crystal, and the semilocal search for the defect's structures."]}}